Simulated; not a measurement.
{"title": "Sb₂(g) → Sb₂*, on Si(001)-2×1", "sort": "adsorption of a growth species", "process": "epitaxy on Si from the vapour, or its doping, pretreatment or contamination", "equation": "Sb₂(g) → Sb₂*", "surface": "Si(001)-2×1: rows of dimers, eight to a cell. It is clean. In the equation, * marks a group on the surface.", "molecules": ["diantimony"], "series": [{"series": "adsorption of a growth species, as the reaction changes (crystal: Si; face: (001)-2×1; cover: none)", "what_changes": "the reaction", "here": "Sb₂(g) → Sb₂*"}, {"series": "adsorption of a growth species, as the crystal changes (reaction: Sb₂(g) → Sb₂*; face: (001)-2×1; cover: none)", "what_changes": "the crystal", "here": "Si"}, {"series": "adsorption of a growth species, as the face changes (reaction: Sb₂(g) → Sb₂*; crystal: Si; cover: none)", "what_changes": "the face", "here": "(001)-2×1"}, {"series": "adsorption of a growth species, as the top layers change (reaction: Sb₂(g) → Sb₂*; crystal: Si; face: (001)-2×1; cover: none)", "what_changes": "the top layers", "here": "the crystal's own"}], "method": {"slab": "The slab has 7 atomic layers, and was built at the bulk's r²SCAN+rVV10 lattice constants. Its lowest two layers are held, as is the underside's ending of H. The top's reconstruction and cover were chosen, and weren't tested against others. For this record DFT relaxed all but the 64 held atoms of the slab's 144 (Si₁₁₂H₃₂), in a periodic cell of 15.37 by 15.37 Å at 90° (2.36 nm²) that is 25 Å high.", "dft": "Plane-wave PAW DFT in our DFT code, with a cutoff of 510 eV (around which the plane waves fade out), the single k-point (0.25, 0.25), Gaussian smearing of 0.02 eV and a dipole correction. Each gas is one molecule in a box, at the same cutoff. Structures were converged on r²SCAN+rVV10's own forces, to 0.03 eV/Å unless a doubt says otherwise, by our optimiser, in which a learned potential only chooses the next point. Each energy is then a single point with a search for lower electronic states, magnetic ones included. The values in HSE06-D3(BJ), rev-vdW-DF2 and RPBE are such single points on r²SCAN+rVV10's structures, and not those methods' own minima or saddles. RPBE has no dispersion term, so can put a state that dispersion binds, as it does a large adsorbed molecule, far too high.", "search": "Where a state's sites or forms were searched, that was done with the potential PET-MAD (PET-MAD-S 1.6, learned from r²SCAN without spin), with D3(BJ) added. DFT relaxed the lowest few, and its lowest is given, passing over any that were seen to have split or swapped atoms. A lower form may exist."}, "known_errors": ["This sort of step hasn't been checked against measurements. Where 17 of our saddles' energies from the gas were set against experiments, mostly for small molecules on silicon and metals, r²SCAN+rVV10 was off by 0.38 eV on average (70% of their mean size), and too low in 16. On the same structures the error was 0.30 eV (55%) in rev-vdW-DF2, 0.28 eV (51%) in RPBE.", "On our structures, mostly of non-metals, VASP's single points repeated 133 of r²SCAN+rVV10's barriers to 0.008 eV on average (1% of their mean size), and 159 reaction energies to 0.012 eV (1%). A finer k-mesh moved such values by under 0.01 eV on average (under 1%), and by 0.17 eV at most.", "Energies are electronic ones, extrapolated to no smearing, with no zero-point, thermal or entropy terms and no spin–orbit coupling. They hold for this slab and coverage, and the slab's size wasn't varied for this case."], "values": [{"quantity": "adsorption energy", "definition": "The energy with the molecule in the lowest place that was found, less that of the surface and the molecule apart, so it's negative where it binds. No path from the gas was calculated.", "eV": {"r²SCAN+rVV10": -4.68, "HSE06-D3(BJ)": -4.88, "rev-vdW-DF2": -4.11, "RPBE": -3.48}, "agreement": "The slab's 3 methods with dispersion agree on the sign, and span 0.77 eV, or 16% of r²SCAN+rVV10's value. RPBE, without dispersion, has the same sign as r²SCAN+rVV10."}], "notes": ["HSE06-D3(BJ)'s values are less sure, since the program warned of the state “the surface” and the state “Sb₂ on the surface” (dispersion reference change)."], "states": {"about": "All of these are r²SCAN+rVV10's, unless a key names another method. An atom's number is its place in the cell, and a bonded neighbour is any atom within about 1.3 times the sum of the covalent radii, which at a saddle can be a mere contact. Bader's charges are left out where their basins were doubtful, and on a slab with covalent bonds between like atoms, where their signs can mislead. Löwdin's are on another scale, and are too positive by the electrons that their orbitals miss, as their mean shows. A slab's gap and edges are those of the whole thin slab at its k-points, surface states and underside included, so they aren't the material's own. Those points omit Γ, so they can overstate even the slab's gap, and serve only to compare states. Where a molecule has no bound empty level, its LUMO is a state of its box. The dipole is the whole cell's, and is positive where its positive end is on top.", "each": [{"state": "the surface", "formula": "Si₁₁₂H₃₂", "forms_relaxed_by_dft": 2, "loewdin_charges_e": {"mean of all atoms": 0.04}, "gap_eV": {"r²SCAN+rVV10": 0.58, "HSE06-D3(BJ)": 0.96}, "band_edges_from_the_vacuum_eV": {"r²SCAN+rVV10": {"highest_filled": -5.35, "lowest_empty": -4.76}, "HSE06-D3(BJ)": {"highest_filled": -5.51, "lowest_empty": -4.55}}, "dipole_e_Å": -0.33}, {"state": "Sb₂ in the gas", "formula": "Sb₂", "bonded_neighbours_Å": {"Sb1": "Sb2 2.48", "Sb2": "Sb1 2.48"}, "loewdin_charges_e": {"Sb1": 0.05, "Sb2": 0.05, "mean of all atoms": 0.05}, "homo_lumo_gap_eV": {"r²SCAN+rVV10": 2.58, "HSE06-D3(BJ)": 3.0}}, {"state": "Sb₂ on the surface", "formula": "Si₁₁₂Sb₂H₃₂", "forms_relaxed_by_dft": 6, "bonded_neighbours_Å": {"Sb145": "Si8 2.62, Si7 2.63, Sb146 2.88", "Sb146": "Si11 2.62, Si12 2.63, Sb145 2.88"}, "loewdin_charges_e": {"Sb145": 0.13, "Sb146": 0.13, "mean of all atoms": 0.04}, "gap_eV": {"r²SCAN+rVV10": 0.64, "HSE06-D3(BJ)": 1.02}, "band_edges_from_the_vacuum_eV": {"r²SCAN+rVV10": {"highest_filled": -5.2, "lowest_empty": -4.56}, "HSE06-D3(BJ)": {"highest_filled": -5.37, "lowest_empty": -4.35}}, "dipole_e_Å": -0.11, "positions_Å": "Si7 8.40 3.87 14.87; Si8 10.76 3.90 14.88; Si11 8.46 7.63 14.88; Si12 10.81 7.66 14.87; Sb145 9.59 4.32 17.18; Sb146 9.63 7.21 17.18"}]}, "run_times": ["relaxations with the learned potential PET-MAD and D3(BJ) (146 atoms): 527 s on 8 vCPUs (Intel Xeon).", "r²SCAN+rVV10 relaxation in our DFT code, with the learned potential PET-MAD choosing the steps, 8 runs (144 to 146 atoms): 52 to 379 s each on 16 vCPUs (AMD EPYC, AMD EPYC 9755, Intel Xeon).", "r²SCAN+rVV10 single point in our DFT code, with a search for lower electronic states, 8 runs (144 to 146 atoms): 122 to 490 s each on 16 vCPUs (AMD EPYC, Intel Xeon).", "rev-vdW-DF2 single point in our DFT code, with a search for lower electronic states, 2 runs (144 to 146 atoms): 55 to 74 s each on 16 vCPUs (AMD EPYC).", "RPBE single point in our DFT code, with a search for lower electronic states, 2 runs (144 to 146 atoms): 44 to 49 s each on 16 vCPUs (AMD EPYC).", "HSE06-D3(BJ) single point in our DFT code, with a search for lower electronic states (144 atoms): 22 s on one H200.", "r²SCAN+rVV10 relaxation of a molecule in our DFT code, with the learned potential PET-MAD choosing the steps (2 atoms): 13 s on 8 vCPUs (AMD EPYC).", "r²SCAN+rVV10 single point of a molecule in our DFT code, with a search for lower electronic states (2 atoms): 21 s on 8 vCPUs (AMD EPYC).", "rev-vdW-DF2 single point of a molecule in our DFT code, with a search for lower electronic states (2 atoms): 13 s on 8 vCPUs (AMD EPYC).", "RPBE single point of a molecule in our DFT code, with a search for lower electronic states (2 atoms): 8 s on 8 vCPUs (AMD EPYC).", "HSE06-D3(BJ) single point of a molecule in our DFT code, with a search for lower electronic states (2 atoms): 14 s on 8 vCPUs (AMD EPYC).", "ωB97M-V single point of a molecule in our DFT code, with a search for lower electronic states (2 atoms): 98 s on 8 vCPUs (AMD EPYC).", "HSE06-D3(BJ) single point in our DFT code, with a search for lower electronic states (146 atoms): 742 s on 16 vCPUs (AMD EPYC)."]}